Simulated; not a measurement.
{"formula": "RbNaCuF6", "space_group": "Ima2", "property": "electric field gradients and quadrupole couplings", "method": {"name": "r²SCAN", "program": "dft", "known_error": "In our tests on 74 crystals, none a known magnet or with a U, 83 quadrupole couplings lay typically 10% from the measured ones, but small ones can be far off, and in four salts with nearly degenerate d orbitals Fe's Mössbauer splittings were mostly 1.6 to 3 times too large."}, "notes": ["The gradients are for atoms at rest. Vzz is the tensor's principal value of largest size. A coupling is the size of eQVzz/h, for the isotope's tabulated quadrupole moment Q (Stone, IAEA, INDC(NDS)-0833, 2021). A site's number counts its element's sites in the structure's order.", "The gradients are those of the magnetic state, whose order, uneven filling of the orbitals or slight distortion can give a site a gradient or an asymmetry that the structure's symmetry forbids. Where it makes a site's atoms differ, the largest is given. An NQR line leaves out the hyperfine field of that order, which would split it.", "The remaining notes are on the crystal's structure and ground state.", "Without a U, r²SCAN can turn an insulating oxide or halide with moments into a metal.", "r²SCAN can give a metal moments that are too large, or that the real one lacks, and can choose the wrong order."], "caution": "Some of these results are doubtful; see the notes after them.", "values": {"sites": {"Rb": {"Vzz_1e21_V_per_m2": -3.26, "asymmetry": 0.83, "isotope": "87Rb", "quadrupole_coupling_size_MHz": 10.5, "highest_NQR_line_MHz": 5.85}, "Na": {"Vzz_1e21_V_per_m2": -2.11, "asymmetry": 0.37, "isotope": "23Na", "quadrupole_coupling_size_MHz": 5.29, "highest_NQR_line_MHz": 2.71}, "Cu": {"Vzz_1e21_V_per_m2": -2.24, "asymmetry": 0.05, "Vzz_axis": "towards a neighbouring F", "isotope": "63Cu", "quadrupole_coupling_size_MHz": 11.9, "highest_NQR_line_MHz": 5.96}, "F1": {"Vzz_1e21_V_per_m2": 12.7, "asymmetry": 0.07}, "F2": {"Vzz_1e21_V_per_m2": 22.1, "asymmetry": 0.15}, "F3": {"Vzz_1e21_V_per_m2": 22.9, "asymmetry": 0.06}, "F4": {"Vzz_1e21_V_per_m2": 23.1, "asymmetry": 0.06}}}, "structure": {"cell": {"a": 7.437, "b": 9.739, "c": 7.356}, "sites": [["Rb", "4b", 0.25, 0.1049, 0], ["Na", "4a", 0, 0, 0.4929], ["Cu", "4b", 0.25, 0.7491, 0.2443], ["F", "4b", 0.25, 0.1178, 0.4778], ["F", "4b", 0.25, 0.7005, 0.9941], ["F", "8c", 0.0802, 0.6202, 0.2774], ["F", "8c", 0.0799, 0.6226, 0.711]], "relaxed_in": "r²SCAN", "starting_structure": "a calculated one from the Alexandria database"}, "ground_state": {"method": "r²SCAN", "program": "dft", "energy_above_hull_meV_per_atom": 56, "magnetic_order": "antiferromagnetic"}, "notes_on_the_results": {"notes": ["Among the atoms of Cu, Vzz lies along 2 different directions.", "By Löwdin's projections, Cu's d orbitals hold 8.73 electrons, and dxy + dx²−y² − (dxz + dyz)/2 − dz² is −0.16, with z along the axis of Vzz. These counts move charge from anions to cations, so they compare only between sites with like neighbours, and to about 0.03 electron. A positive imbalance makes Vzz more positive, but uneven p orbitals, which aren't counted, often outweigh it.", "At Rb, Na, F1, F2, F3 and F4, a coarser mesh of k-points may change the gradient by up to a quarter, or by 0.04 × 10²¹ V/m² where it is small.", "Where the asymmetry is near 1, Vzz's sign and axis say little.", "The remaining notes are on the crystal's structure and ground state.", "The crystal's relaxation began in space group Imma with 18 atoms in the primitive cell, and didn't keep that symmetry."]}, "run_times": {"this_property": ["r²SCAN single point with electric field gradients, 2 runs (36 atoms, spin-polarised): 2.0 min (200 k-points) and 2.5 min (96 k-points) on 16 vCPUs (Intel Xeon).", "r²SCAN single point (36 atoms, 192 k-points, spin-polarised): 2.9 min on 16 vCPUs (Intel Xeon).", "Together these used 2.0 vCPU-hours."]}}